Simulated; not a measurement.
{"material": "3 layers of InSe, stacked as AbbA BccB CaaC", "series": ["3 layers of InSe: the stacking changes", "InSe in rhombohedral (ABC) stacking: the number of layers changes"], "method": "Plane-wave PAW DFT in VASP, with static nuclei and a dipole correction, for a free-standing stack. It's relaxed in r²SCAN+rVV10 at 380 eV and 9×9 k-points, and again in each of rev-vdW-DF2, optB86b-vdW and LDA, on that method's own lattice. The lattice is the lone layer's. HSE06-D3(BJ) gives single points on the r²SCAN+rVV10 structures, at 350 eV and 6×6 k-points. Levels are generalised Kohn–Sham ones, on the mesh and the lines of symmetry, or for HSE06 on its mesh and at the main method's edges and valleys. Spin–orbit coupling is left out unless it's named, and starts with spin were tried in r²SCAN+rVV10. Each layer's type of structure is assumed, and it may never have been made in that form. The stacking is chosen, and keeps its threefold symmetry. It needn't be the lowest. The FFT grids are set by hand, so that compared runs share them, and VASP warns wherever one is under its accurate size.", "definitions": "A stacking's letters are its planes' sites from the bottom, with capitals for the anions and a space between layers. Two layers are parallel if the sites run the same way from the first plane of each to its second. The binding energy is against the layers alone on the same lattice, per area of one interface, and a spacing is between the facing planes of atoms. The potential's step is the electrostatic potential in the vacuum above less that below, and so is positive where the dipole points up. An electron's vacuum level is that much higher below than above. The polarisation is the dipole per area, which is ε₀ times the step. The moved electrons are those that cross the middle of a gap as the layers are put together.", "known_errors": ["Against measurements, r²SCAN+rVV10's mean absolute error, as a share of their mean, is 16% for the steps of BN's and four dichalcogenides' parallel stacks of 2 to 6 layers (chiefly Wang et al., arXiv:2108.07659, and Cao et al., arXiv:2407.20303; 14 values, mostly too low; 18% in changes between like cases, with 13 of 16 the right way; mark met); 0.3% for hexagonal layers' lattice constants, against their bulk crystals' (11 values, mostly too high; 2.2% in changes between like cases, with 53 of 53 the right way; mark met); 1.6% for the distances between layers' middles, against their bulk crystals' (13 values, mostly too high; 3.4% in changes between like cases, with 67 of 67 the right way; mark met). The marks are our own, and were set beforehand.", "r²SCAN+rVV10's steps are 10% off measured ones in bilayers and 20% in thicker stacks, for BN and dichalcogenides. It puts MoS₂'s above those of WS₂, MoSe₂ and WSe₂, where the one study of all four puts it lowest.", "The LDA has no long-range dispersion. Its binding energies in an early sample of bilayers differ from r²SCAN+rVV10's by 34% (144 cases, mostly below, and 50% at worst).", "Band edges and gaps weren't checked against measurements. These methods' gaps, HSE06's included, are usually under a free layer's quasiparticle gap."], "doubts": ["Some of these results are doubtful; see the notes after them."], "layers": [{"layer": "InSe", "structure": "of GaSe's type", "r²SCAN+rVV10": {"own_lattice_constant_A": 4.005, "strain_percent": 0.0, "size_of_its_own_step_V": 0.0}}], "each_layer_against_the_one_below": ["parallel", "parallel"], "lattice_constant_A": {"r²SCAN+rVV10": 4.005, "rev-vdW-DF2": 4.035, "optB86b-vdW": 4.022, "LDA": 3.951}, "binding_energy_meV_per_A2": {"r²SCAN+rVV10": 14.85, "LDA": 10.25}, "spacings_from_the_bottom_A": {"r²SCAN+rVV10": [3.125, 3.125], "rev-vdW-DF2": [3.007, 3.007], "optB86b-vdW": [3.011, 3.011], "LDA": [2.871, 2.871]}, "potential's_step_mV": {"r²SCAN+rVV10": -1.3, "rev-vdW-DF2": -15.1, "optB86b-vdW": -16.7, "LDA": -25.0}, "methods_agree_on_its_sign": "too small to tell in some", "polarisation_pC_per_m": {"r²SCAN+rVV10": -0.012, "rev-vdW-DF2": -0.134, "optB86b-vdW": -0.148, "LDA": -0.221}, "rise_of_the_mean_potential_at_the_atoms_from_each_layer_to_the_next_mV": {"r²SCAN+rVV10": [11.8, -13.7], "rev-vdW-DF2": [10.4, -26.5], "rev-vdW-DF2 with spin–orbit coupling": [10.2, -26.5], "optB86b-vdW": [8.8, -25.9], "LDA": [3.8, -30.9]}, "electrons_moved_up_across_each_gap_1e12_per_cm2": {"r²SCAN+rVV10": [0.2, 0.4]}, "gap_eV": {"r²SCAN+rVV10": 1.297, "rev-vdW-DF2": 0.719, "rev-vdW-DF2 with spin–orbit coupling": 0.699, "optB86b-vdW": 0.796, "LDA": 0.808, "HSE06": 1.633}, "valence_and_conduction_edges_against_the_vacuum_above_eV": {"r²SCAN+rVV10": [-5.798, -4.501], "rev-vdW-DF2": [-5.707, -4.989], "rev-vdW-DF2 with spin–orbit coupling": [-5.678, -4.98], "optB86b-vdW": [-5.684, -4.888], "LDA": [-5.636, -4.828], "HSE06": [-6.006, -4.373]}, "their_places": {"r²SCAN+rVV10": ["0.15 of the way from Γ to K, with 26%, 49% and 25% on the layers from the bottom", "Γ, with 28%, 40% and 32% on the layers from the bottom"], "rev-vdW-DF2 with spin–orbit coupling": ["0.15 of the way from Γ to K, with 26%, 46% and 27% on the layers from the bottom", "Γ, with 30%, 36% and 34% on the layers from the bottom"], "HSE06": ["0.13 of the way from Γ to M, with 26%, 49% and 25% on the layers from the bottom", "Γ, with 28%, 41% and 31% on the layers from the bottom"]}, "r²SCAN+rVV10_structure": {"cell_A": [[3.4685, -2.0026, 0.0], [3.4685, 2.0026, 0.0], [0.0, 0.0, 37.0]], "fractional_positions": {"Se": "0.0000 0.0000 0.1988; 0.0000 0.0000 0.3433; 0.3333 0.3333 0.4278; 0.3333 0.3333 0.5723; 0.6667 0.6667 0.6567; 0.6667 0.6667 0.8012", "In": "0.3333 0.3333 0.2334; 0.3333 0.3333 0.3087; 0.6667 0.6667 0.4623; 0.6667 0.6667 0.5377; 0.0000 0.0000 0.6913; 0.0000 0.0000 0.7666"}}, "notes_on_the_results": {"doubts": ["At HSE06's coarser settings r²SCAN+rVV10's step is 0.0 mV, in place of -1.3, so HSE06's isn't given."]}, "run_times": ["r²SCAN+rVV10 relaxation in VASP, 3 runs (4 atoms): 139 to 314 s each on 8 vCPUs (AMD EPYC, Intel Xeon).", "r²SCAN+rVV10 relaxation in VASP (12 atoms): 739 s on 16 vCPUs (AMD EPYC).", "r²SCAN+rVV10 single point and bands in VASP (12 atoms): 243 s on 32 vCPUs (AMD EPYC).", "rev-vdW-DF2 relaxation in VASP, 3 runs (4 to 12 atoms): 73 to 422 s each on 8 vCPUs (AMD EPYC).", "rev-vdW-DF2 single point and bands in VASP (12 atoms): 208 s on 16 vCPUs (AMD EPYC).", "rev-vdW-DF2 single point and bands with spin–orbit coupling in VASP (12 atoms): 1,339 s on 32 vCPUs (Intel Xeon).", "optB86b-vdW relaxation in VASP, 3 runs (4 to 12 atoms): 74 to 554 s each on 8 vCPUs (AMD EPYC, Intel Xeon).", "optB86b-vdW single point and bands in VASP (12 atoms): 294 s on 16 vCPUs (AMD EPYC).", "LDA relaxation in VASP, 3 runs (4 to 12 atoms): 49 to 339 s each on 8 vCPUs (AMD EPYC).", "LDA single point and bands in VASP (12 atoms): 210 s on 16 vCPUs (Intel Xeon).", "r²SCAN+rVV10 single points with spin in VASP (12 atoms): 895 s on 16 vCPUs (AMD EPYC).", "r²SCAN+rVV10 single points of the layers, together and alone, in VASP (12 atoms): 638 s on 16 vCPUs (AMD EPYC).", "HSE06-D3(BJ) single point in VASP (12 atoms): 2,705 s on 32 vCPUs (AMD EPYC)."]}